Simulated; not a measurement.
{"formula": "ScNi6B4", "space_group": "I-42m", "property": "relaxed structure and formation energy", "method": {"name": "r²SCAN", "program": "dft", "known_error": "On alloys and other crystals with few anions or none in our tests, it missed measured formation enthalpies by 0.05 eV per atom and volumes by 1.5% on average. Its competing phases and elements may have used any of our builds. Put on one zero, their energies agreed within 0.13 meV per atom in nine of ten, but about one magnetic run in fifty ended in another state."}, "notes": ["A learned potential took the relaxation's first steps, and DFT finished it. No distortion of lower symmetry was looked for, except any that an order of spins or orbitals brings, so the crystal may be unstable against one.", "The hull is built from a list of measured and predicted phases of these elements, in the same method. Most of those were relaxed by a learned potential and then loosely by DFT, which in a few left the potential's cell as it was.", "In our tests the cohesive energies of 22 transition metals missed by 0.4 eV per atom on average, and a compound carries its elements' errors in proportion.", "The states at the Fermi level are averaged over about 0.1 eV.", "A label such as Ni1 counts that element's sites, in the structure's order.", "The formation energy is relative to hcp Sc (ferromagnetic in r²SCAN, unlike the real metal; the moments lower that metal by about 40 meV per Sc atom), ferromagnetic fcc Ni and α-rhombohedral B.", "Our list of phases has no other structure of this formula, so none was compared."], "structure": {"cell": {"a": 5.185, "c": 7.72}, "sites": [["Sc", "2a", 0, 0, 0], ["Ni", "4c", 0, 0.5, 0], ["Ni", "8i", 0.2019, 0.2019, 0.2817], ["B", "8i", 0.1385, 0.1385, 0.5691]], "relaxed_in": "r²SCAN", "before_relaxation": {"source": "a calculated one from the Alexandria database", "space_group": "I-42m", "cell": {"a": 5.225, "c": 7.799}, "sites": [["Sc", "2a", 0, 0, 0], ["Ni", "4c", 0, 0.5, 0], ["Ni", "8i", 0.2018, 0.2018, 0.2804], ["B", "8i", 0.1376, 0.1376, 0.5683]]}}, "values": {"formation_energy_eV_per_atom": -0.327, "energy_above_hull_meV_per_atom": 116, "cohesive_energy_eV_per_atom": 5.48, "band_gap_eV": 0.0, "states_at_fermi_level_per_eV_per_atom": 0.45, "unenhanced_sommerfeld_coefficient_mJ_per_K2_per_mol_of_atoms": 1.07, "density_g_per_cm3": 7.05, "volume_Å3_per_atom": 9.43, "magnetic_order": "none", "dimensions_of_bonding": 3, "is_polar": false, "nearest_neighbours_Å": {"B–B": 1.79, "Ni–B": 2.02, "Sc–Ni": 2.59}, "neighbours": {"Sc": "12 Ni (4 at 2.59, 4 at 2.63 and 4 at 2.76 Å) and 4 B at 2.70 Å", "Ni1": "4 B at 2.08 Å, 4 Ni at 2.52 Å and 2 Sc at 2.59 Å", "Ni2": "4 B (1 at 2.02, 2 at 2.13 and 1 at 2.27 Å), 6 Ni (2 at 2.52 and 4 at 2.69 Å) and 2 Sc at 2.63 and 2.76 Å", "B": "3 B (2 at 1.79 and 1 at 2.03 Å, the nearest two 69° apart), 6 Ni at 2.02 to 2.27 Å and 1 Sc at 2.70 Å"}, "lowest_mixture_of_other_formulas": [{"formula": "Ni2B", "space_group": "I4/mcm", "share_of_atoms": 0.545, "formation_energy_eV_per_atom": -0.288, "structure_is_from": "the Materials Project"}, {"formula": "Sc3Ni20B6", "space_group": "Fm-3m", "share_of_atoms": 0.264, "formation_energy_eV_per_atom": -0.429, "structure_is_from": "the Materials Project"}, {"formula": "ScB2", "space_group": "P6/mmm", "share_of_atoms": 0.191, "formation_energy_eV_per_atom": -0.903, "structure_is_from": "the Materials Project"}], "energy_above_that_mixture_meV_per_atom": 116}, "notes_on_the_results": {"notes": ["No lower state came from starting with parallel spins."]}, "run_times": {"relaxation_and_ground_state": ["The learned potential PET-OMat, first guess at the structure, which DFT may not use (11 atoms): 13 s on 4 vCPUs (AMD EPYC).", "r²SCAN single point, 5 runs (11 atoms): from 14 s (7×7×7 k-mesh, light settings) to 37 s (10×10×10 k-mesh) on 4 vCPUs (Intel Xeon), summing to 1.9 min.", "r²SCAN relaxation (11 atoms, 7×7×7 k-mesh, 5 steps): 31 s on 4 vCPUs (Intel Xeon).", "r²SCAN single point with band energies (11 atoms, 432 k-points, bands at 200 k-points): 17 s on 16 vCPUs (Intel Xeon).", "Together these used 15 vCPU-minutes."]}}